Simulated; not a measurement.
{"formula": "Cs2LiTbCl6", "space_group": "Fm-3m", "property": "band gap", "method": {"name": "HSE06, without phonons or spin–orbit coupling", "program": "our DFT code", "known_error": "In our tests on 19 halides to which it gave over 6 eV, HSE06 was 2 eV narrower than the measured gap on average."}, "notes": ["Real 4f levels can lie within the gap, and absorb light below it.", "The remaining notes are on the crystal's structure and ground state.", "Tb is calculated as trivalent, with its 4f electrons held in the core, so their moment and levels are left out. Its PAW file is pslibrary's, regenerated with an added f projector that was set by agreement with VASP."], "values": {"band_gap_eV": 6.37, "gap_type": "direct", "valence_top_at": "Γ", "conduction_bottom_at": "Γ", "least_direct_gap_eV": 6.37}, "structure": {"cell": {"a": 10.401}, "sites": [["Cs", "8c", 0.25, 0.25, 0.25], ["Li", "4a", 0, 0, 0], ["Tb", "4b", 0.5, 0.5, 0.5], ["Cl", "24e", 0.2468, 0, 0]], "relaxed_in": "r²SCAN+rVV10", "starting_structure": "a calculated one from the Materials Project"}, "ground_state": {"method": "r²SCAN+rVV10", "program": "our DFT code", "energy_above_hull_meV_per_atom": 0, "band_gap_eV": 5.48, "magnetic_order_without_4f_moments": "none"}, "run_times": {"this_property": ["Our DFT code, HSE06 single point with band energies (10 atoms, 16 k-points, bands at 2 k-points): 23 s on 16 vCPUs (AMD EPYC)."]}}